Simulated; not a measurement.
{"formula": "Cs4Bi2MnCl12", "space_group": "R-3m", "property": "dielectric response", "method": {"name": "r²SCAN+U+rVV10 (U = 1.7 eV on Mn) finite displacements for the vibrations and the Born charges, by forces and Berry phases, and HSE06 perturbation theory for the electronic permittivity, at 0 K, in its magnetic order and averaged over that order's domains", "program": "dft", "known_error": "In our tests of this method on magnetic insulators in which HSE06 gave a value, most of them with a U, the electronic permittivity was typically 5% from the measured one (12 crystals, whose mean errors reached 10%), and the static one typically 7% (15, many measured at room temperature, whose mean errors reached 21%)."}, "notes": ["The indices and the reflectance, at normal incidence, hold well below the gap and above the vibrations, and the polarisability is by Clausius and Mossotti's relation. A single permittivity is a mean over directions, and the single index and the reflectance follow from the mean electronic permittivity. The principal indices are listed lowest first, and the birefringence is their spread.", "Tensors have x along a and y in the plane of a and b, and a Born tensor is that of the atom at its site's listed position, with a row for each direction of the field. An element's sites are numbered in the structure's order.", "The listed frequencies are harmonic, at Γ and transverse, with each degenerate set given once. Stability away from Γ wasn't calculated.", "The values leave out spin–orbit coupling.", "The remaining notes are on the crystal's structure and ground state.", "In our tests on five chlorides and bromides, the gap in r²SCAN with a U was up to 1.5 eV too narrow.", "With spin–orbit coupling a gap in r²SCAN+U+rVV10 is usually too narrow, so it needn't be nearer the real one than the gap without.", "r²SCAN+U+rVV10 can choose the wrong magnetic order, or give one to a crystal that really has none."], "caution": "Some of these results are doubtful; see the notes after them.", "values": {"static_permittivity": 8.24, "electronic_permittivity": 3.18, "ionic_permittivity": 5.06, "refractive_index": 1.78, "principal_refractive_indices": [1.783, 1.784, 1.784], "birefringence": 0.001, "reflectance_below_the_gap": 0.079, "electronic_polarisability_Å3_per_formula_unit": 59.5, "static_permittivity_tensor": [[8.29, 0, 0], [0, 8.29, 0], [0, 0, 8.14]], "electronic_permittivity_tensor": [[3.18, 0, 0], [0, 3.18, 0], [0, 0, 3.18]], "born_charges_e": [{"site": "Cs1", "mean": 1.32, "tensor": [[1.26, 0, 0], [0, 1.26, 0], [0, 0, 1.45]]}, {"site": "Cs2", "mean": 1.3, "tensor": [[1.36, 0, 0], [0, 1.36, 0], [0, 0, 1.17]]}, {"site": "Bi", "mean": 3.93}, {"site": "Mn", "mean": 2.93, "tensor": [[2.98, 0, 0], [0, 2.98, 0], [0, 0, 2.83]]}, {"site": "Cl1", "mean": -1.47, "tensor": [[-1.79, 0.54, 0.82], [0.54, -1.16, -0.47], [0.77, -0.45, -1.46]]}, {"site": "Cl2", "mean": -1.2, "tensor": [[-1.45, 0.43, 0.56], [0.43, -0.95, -0.32], [0.58, -0.33, -1.19]]}], "infrared_active_frequencies_cm-1": [43, 48, 54, 56, 68, 85, 95, 100, 113, 119, 152, 157, 218, 225, 261, 295], "permittivity_that_each_adds": [0.03, 0.0, 0.67, 0.58, 0.09, 0.01, 1.47, 0.49, 0.08, 0.11, 0.05, 0.0, 0.97, 0.47, 0.03, 0.0], "other_optical_frequencies_cm-1": [28, 33, 36, 45, 48, 48, 59, 66, 66, 70, 81, 85, 112, 124, 126, 130, 174, 249, 277, 295], "highest_polar_longitudinal_frequency_cm-1": 295}, "structure": {"cell": {"a": 7.474, "c": 36.689}, "sites": [["Cs", "6c", 0, 0, 0.1257], ["Cs", "6c", 0, 0, 0.3763], ["Bi", "6c", 0, 0, 0.2467], ["Mn", "3a", 0, 0, 0], ["Cl", "18h", 0.1586, 0.8414, 0.9605], ["Cl", "18h", 0.1664, 0.8336, 0.208]], "relaxed_in": "r²SCAN+U+rVV10 (U = 1.7 eV on Mn)", "starting_structure": "a calculated one from the Open Quantum Materials Database"}, "ground_state": {"method": "r²SCAN+U+rVV10", "program": "dft", "energy_above_hull_meV_per_atom": 0, "magnetic_order": "antiferromagnetic", "kind_of_order_is_decided_in_this_method": false}, "notes_on_the_results": {"notes": ["Those differ slightly, which adds to the error of any difference between the runs, and can by itself fail a check.", "Perturbation theory here doesn't take r²SCAN with spin, so the electronic permittivity is HSE06's, on the same structure. The field's k-mesh was a little too coarse. So HSE06's response is corrected by half of the change that PBEsol+U shows from that mesh to a converged one, since HSE06's electronic permittivity changed by about that share in our tests. Uncorrected, the mean electronic permittivity is 3.14.", "Of the 5.06 that the ions add to the mean permittivity, 1.47 comes from the vibration at 95 cm⁻¹ (kinetic energy 79% Cl and 19% Bi), 0.97 from that at 218 cm⁻¹ (80% Cl and 13% Mn) and 0.67 from that at 54 cm⁻¹ (61% Cs and 26% Bi). The polar vibrations' mean frequency, weighted by what each adds and taken over inverse squares, is 85 cm⁻¹.", "The lowest optical vibration's kinetic energy is 88% Cl, and the highest one's 95% Cl.", "The structure's symmetry forbids piezoelectricity.", "For comparison, the crystal was relaxed again and calculated wholly in PBEsol, with a U of 3.9 eV on Mn, without dispersion forces. Its volume there is 1.3% larger, and its space group is C2/m. Its gap on the k-mesh is then 3.06 eV. That gives a mean electronic permittivity of 3.41 and a static one of 10.2, with the lowest vibration at 18 cm⁻¹. That relaxation, and any run in PBEsol with phonons or Berry phases, count in this record's times, but not in its values.", "The remaining notes are on the crystal's structure and ground state.", "The magnetic order is undecided, since the lowest states are too close to rank with confidence. The spins lie 7.5 Å or more apart and hardly couple, so they would be paramagnetic at all but the lowest temperatures.", "The gap depends on the order: in r²SCAN+U+rVV10 and on the same k-points, another state, with a net moment of 5.0 μB per formula unit, has a gap that is 0.14 eV narrower.", "The ground state's band edges weren't searched for again with spin–orbit coupling, so its gap with that may be too wide."]}, "run_times": {"this_property": ["r²SCAN+U+rVV10 finite-difference Γ-point phonons with their ground state (38 atoms, 9 k-points, spin-polarised): 17 min on 16 vCPUs (Intel Xeon).", "r²SCAN+U+rVV10 single point with Berry-phase polarisation, 35 runs (38 atoms, 18 k-points, spin-polarised): 16 s to 2.5 min each on 16 vCPUs, summing to 32 min.", "HSE06 single point (38 atoms, 4 k-points, spin-polarised): 2.0 min on 16 vCPUs (Intel Xeon).", "HSE06 DFPT permittivity and Born charges with their ground state (38 atoms, 4 k-points, spin-polarised): 2.0 h on 32 vCPUs (AMD EPYC).", "PBEsol+U single point, 3 runs (38 atoms, spin-polarised): from 8 s (9 k-points) to 42 s (36 k-points) on 16 vCPUs, summing to 71 s.", "PBEsol+U single point with band energies, 4 runs (38 atoms, 36 k-points, spin-polarised): from 36 s (bands at 37 k-points) to 76 s (bands at 43 k-points) on 16 vCPUs, summing to 3.9 min.", "PBEsol+U DFPT permittivity and Born charges with their ground state (38 atoms, 4 k-points, spin-polarised): 15 min on 16 vCPUs (Intel Xeon).", "PBEsol+U DFPT permittivity and Born charges with their ground state (38 atoms, 9 k-points, further k-points of its own for the field's response, spin-polarised): 90 s on 16 vCPUs (Intel Xeon).", "PBEsol+U relaxation (38 atoms, 9 k-points, spin-polarised, 9 steps): 28 s on 16 vCPUs (AMD EPYC).", "PBEsol+U DFPT Γ-point phonons, permittivity and Born charges with their ground state (38 atoms, 9 k-points, further k-points of its own for the field's response, spin-polarised): 3.7 min on 16 vCPUs (AMD EPYC).", "Together these used 84 vCPU-hours."]}}